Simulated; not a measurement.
{"formula": "Cs2LaPuO6", "space_group": "Fm-3m", "property": "Bader charges", "method": {"name": "r²SCAN+U (U = 1 eV on Pu), with Bader's analysis of the density", "program": "our DFT code", "known_error": "In our tests on over 100 crystals, our DFT code's and VASP's mean charges of an element differed by 0.01 e in the median, and by about 0.3 e at most, in perchlorates, where our DFT code's match a calculation with all the electrons."}, "notes": ["A Bader charge is not an oxidation state: in a salt it's usually smaller, and in an alloy it also counts how the atoms share the space.", "Our own script averages the atoms' charges, and gives any maximum of the density on a bond between two like atoms of a non-metal or metalloid to those atoms.", "The values leave out spin–orbit coupling.", "The remaining notes are on the crystal's structure and ground state.", "With spin–orbit coupling a gap in r²SCAN+U is usually too narrow, so it needn't be nearer the real one than the gap without.", "r²SCAN+U can choose the wrong magnetic order, or give one to a crystal that really has none."], "caution": "The crystal's structure or ground state is in some doubt; see the notes after the results.", "structure": {"cell": {"a": 8.935}, "sites": [["Cs", "8c", 0.25, 0.25, 0.25], ["La", "4a", 0, 0, 0], ["Pu", "4b", 0.5, 0.5, 0.5], ["O", "24e", 0.2738, 0, 0]], "relaxed_in": "r²SCAN+U (U = 1 eV on Pu)", "starting_structure": "a calculated one from the Alexandria database"}, "values": {"mean_charges_e": {"Cs": 0.84, "La": 2.19, "Pu": 2.75, "O": -1.1}, "mean_basin_volumes_Å3": {"Cs": 29.4, "La": 18.9, "Pu": 13.0, "O": 14.6}}, "ground_state": {"method": "r²SCAN+U", "program": "our DFT code", "energy_above_hull_meV_per_atom": 30, "magnetic_order": "antiferromagnetic"}, "notes_on_the_results": {"notes": ["The remaining notes are on the crystal's structure and ground state.", "The ground state's moments on plutonium are the spins alone, without the orbital moments that spin–orbit coupling brings. The real moments on plutonium, and their order, may be quite different, or they may vanish."]}, "run_times": {"this_property": ["Our DFT code, r²SCAN+U single point with Bader charges (20 atoms, 108 k-points, spin-polarised): 19 s on 16 vCPUs (Intel Xeon)."]}}